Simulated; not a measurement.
{"formula": "Sc2Pt4GaSi", "space_group": "Amm2", "property": "orbital make-up of the electronic states", "method": {"name": "r²SCAN, with Löwdin's projections of the states", "program": "our DFT code", "known_error": "In our tests on 61 crystals, our DFT code and VASP agreed within 0.05 eV on a centre and 1 point on a share nine times in ten, but another choice of orbitals often changes a share by 10 to 60% of itself, and typically moves a centre by 0.1 eV, or by 0.3 for an early metal's d and 0.7 for a metal's p."}, "notes": ["Our DFT code projects the states on free atoms' orbitals, made orthogonal by Löwdin's method, and our own script averages over energy, so counts and shares are approximate.", "A shell's centre is the mean energy of the middle 80% of its filled states, over all its element's atoms, and its marks are the means around their 10% and 90% points. Its count includes its share of the bonds, so a formally empty shell has one too.", "Energies are from the Fermi level, and states are counted down to −12 eV, or −17 for Sc 3d, Ga 4s, Ga 4p and Si 3p. A shell may have gaps between its marks, so its centre is a mean and needn't be a level. Weight in a distant band can pull a mark far out, and the centre too.", "Densities of states are of both spins, and are converged to about 5%, except beside narrow peaks and in dips. Those at the Fermi level are averaged over about 0.1 eV, so beside a steep edge they take in its tail.", "The rest of the states lies in shells that aren't named, such as most elements' outer s, or in no orbital, as between the atoms. Most metals' empty p shells aren't projected on, so their neighbours' counts and shares take in part of that weight.", "The d shell of Sc is wide enough to take in part of the neighbours' states, so its weight in the filled states and at the Fermi level can be too high.", "These states are calculated without spin–orbit coupling, which would split Pt 5d."], "structure": {"cell": {"a": 7.144, "b": 3.545, "c": 10.216}, "sites": [["Sc", "2a", 0, 0, 0], ["Sc", "2b", 0.5, 0, 0.0819], ["Pt", "4c", 0.2086, 0, 0.6717], ["Pt", "4c", 0.3044, 0, 0.4049], ["Ga", "2a", 0, 0, 0.2789], ["Si", "2b", 0.5, 0, 0.8026]], "relaxed_in": "r²SCAN", "starting_structure": "a calculated one from the Open Quantum Materials Database"}, "values": {"filled_shells": {"Sc 3d": {"electrons_per_atom": 1.8, "centre_eV": -2.54, "lower_mark_eV": -5.9, "upper_mark_eV": -0.4}, "Pt 5d": {"electrons_per_atom": 9.0, "centre_eV": -3.67, "lower_mark_eV": -5.7, "upper_mark_eV": -1.7}, "Ga 4s": {"electrons_per_atom": 1.2, "centre_eV": -7.23, "lower_mark_eV": -9.3, "upper_mark_eV": -1.4}, "Ga 4p": {"electrons_per_atom": 2.4, "centre_eV": -3.89, "lower_mark_eV": -7.0, "upper_mark_eV": -0.6}, "Si 3p": {"electrons_per_atom": 2.9, "centre_eV": -4.66, "lower_mark_eV": -7.0, "upper_mark_eV": -0.8}}, "states_at_the_fermi_level_per_eV_per_atom": 0.26, "mean_states_per_eV_per_atom_in_ranges_from_the_fermi_level": {"−1.5 to 0 eV": 0.51, "−0.3 to 0 eV": 0.4, "0 to 0.3 eV": 0.21, "0 to 1.5 eV": 0.36}, "shares_at_the_fermi_level_percent": {"Sc 3d": 32, "Pt 5d": 25, "Ga 4p": 13, "Si 3p": 11, "Ga 4s": 1, "the rest": 18}, "states_at_the_fermi_level_per_eV_per_atom_of_its_element": {"Sc 3d": 0.34, "Pt 5d": 0.13, "Ga 4s": 0.029, "Ga 4p": 0.27, "Si 3p": 0.23}}, "ground_state": {"method": "r²SCAN", "program": "our DFT code", "energy_above_hull_meV_per_atom": 6, "magnetic_order": "none"}, "notes_on_the_results": {"notes": ["Within 1.5 eV of the Fermi level the density of states, per eV and atom and averaged over about 0.1 eV, is highest (0.79) at +1.45 eV. Within 1.5 eV of the Fermi level it is lowest (0.19) at +0.30 eV."]}, "run_times": {"this_property": ["Our DFT code, r²SCAN single point with density of states (8 atoms, 605 k-points, 3,600-point k-mesh for the density of states): 41 s on 16 vCPUs (AMD EPYC)."]}}